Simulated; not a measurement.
{"series": "Capture at the levels of C_i in diamond", "what_changes": "the charge", "about": "These values are gathered from the members' own records, and the series may have further members that aren't given here. A pair of members is compared in the methods that have both. The methods disagree on it if two put it in opposite orders, each by more than any stated margin, and it's otherwise too close to tell if one is within that margin. Signs are counted likewise. A percentage is null where the mean size is within the margin. Agreement between methods doesn't show that they're right.", "quantities": [{"quantity": "the level above the valence band, in eV", "methods_and_checks": ["DFT, in supercells of 120 to 224 sites, with the screened hybrid HSE06, r²SCAN with 1/ε∞ of exact exchange (DD-r²SCAN), the middle-range hybrid HISS and plain r²SCAN. Each has its own band edges and its own curves, along the line between the two charges' minima. A small v is a vacancy. HSE06's levels passed their lab check, missing 55 measured ones, mostly in Si, Ge and GaN, by 0.13 eV on average (10% of the gap), while HISS's and r²SCAN's failed it. HSE06's differences within a host missed by 0.14 eV, nearly their own mean size, its only three in oxides were about 0.4 eV too shallow, and no gate oxide or silicon nitride was checked."], "members": [{"member": "(+1/0)", "note": "Its own record has further notes.", "HSE06": 1.1, "DD-r²SCAN": 1.05, "HISS": 1.25, "r²SCAN": 0.58}, {"member": "(0/-1)", "note": "Its own record has further notes.", "HSE06": 4.21, "DD-r²SCAN": 4.48, "HISS": 4.8, "r²SCAN": 3.69}], "agreement": {"margin": 0.03, "all methods": {"on_each_member's_sign": {"agree": 2, "disagree": 0}, "on_each_pair's_order": {"agree": 1, "disagree": 0}}, "DD-r²SCAN against HSE06": {"on_each_member's_sign": {"agree": 2, "disagree": 0}, "on_each_pair's_order": {"agree": 1, "disagree": 0}, "mean_difference": 0.11, "mean_absolute_difference_as_percent_of_the_mean_size": 6.0, "mean_absolute_difference_in_changes_between_members_as_percent_of_their_mean_size": 10.3}, "HISS against HSE06": {"on_each_member's_sign": {"agree": 2, "disagree": 0}, "on_each_pair's_order": {"agree": 1, "disagree": 0}, "mean_difference": 0.37, "mean_absolute_difference_as_percent_of_the_mean_size": 13.9, "mean_absolute_difference_in_changes_between_members_as_percent_of_their_mean_size": 14.1}, "r²SCAN against HSE06": {"on_each_member's_sign": {"agree": 2, "disagree": 0}, "on_each_pair's_order": {"agree": 1, "disagree": 0}, "mean_difference": -0.52, "mean_absolute_difference_as_percent_of_the_mean_size": 19.6, "mean_absolute_difference_in_changes_between_members_as_percent_of_their_mean_size": 0.0}}}, {"quantity": "the mean of the two charges' relaxation energies, in eV", "methods_and_checks": ["DFT, in supercells of 120 to 224 sites, with the screened hybrid HSE06, r²SCAN with 1/ε∞ of exact exchange (DD-r²SCAN), the middle-range hybrid HISS and plain r²SCAN. Each has its own band edges and its own curves, along the line between the two charges' minima. A small v is a vacancy. These missed their lab check: 20 in HSE06, mostly in GaN, were too large by 0.17 eV on average (53% of their mean), as an offset and not a factor, though changes within a host were good to 28%."], "members": [{"member": "(+1/0)", "note": "Its own record has further notes.", "HSE06": 0.19, "DD-r²SCAN": 0.21, "HISS": 0.16, "r²SCAN": 0.16}, {"member": "(0/-1)", "note": "Its own record has further notes.", "HSE06": 0.09, "DD-r²SCAN": 0.06, "HISS": 0.06, "r²SCAN": 0.06}], "agreement": {"margin": 0.03, "all methods": {"on_each_member's_sign": {"agree": 2, "disagree": 0}, "on_each_pair's_order": {"agree": 1, "disagree": 0}}, "DD-r²SCAN against HSE06": {"on_each_member's_sign": {"agree": 2, "disagree": 0}, "on_each_pair's_order": {"agree": 1, "disagree": 0}, "mean_difference": -0.005, "mean_absolute_difference_as_percent_of_the_mean_size": 17.9, "mean_absolute_difference_in_changes_between_members_as_percent_of_their_mean_size": 50.0}, "HISS against HSE06": {"on_each_member's_sign": {"agree": 2, "disagree": 0}, "on_each_pair's_order": {"agree": 1, "disagree": 0}, "mean_difference": -0.03, "mean_absolute_difference_as_percent_of_the_mean_size": 21.4, "mean_absolute_difference_in_changes_between_members_as_percent_of_their_mean_size": 0.0}, "r²SCAN against HSE06": {"on_each_member's_sign": {"agree": 2, "disagree": 0}, "on_each_pair's_order": {"agree": 1, "disagree": 0}, "mean_difference": -0.03, "mean_absolute_difference_as_percent_of_the_mean_size": 21.4, "mean_absolute_difference_in_changes_between_members_as_percent_of_their_mean_size": 0.0}}}]}